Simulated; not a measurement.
{"material": "amorphous SiO₂/largely crystalline HfO₂ with an oxide layer of 50% Sm and 50% Sr", "family": "dipole layers between amorphous silica and largely crystalline hafnia", "design": {"dopant": "Sm", "codopant": "Sr", "share": 50}, "added_cations_1e14_per_cm2": {"Sm": 3.63, "Sr": 3.63}, "method": "Learned potentials made this structure. NEP89 quenched the two films, and PET-MAD relaxed them, and then, with every mass set to 25 u, melted the middle of the stack at 5000 K, held it at 3200 K for 4.5 ps, cooled it to 1400 K in 9 ps and then to 100 K, and relaxed it. r²SCAN in our DFT code at 500 eV (PAW, Γ point, dipole correction) then relaxed it for up to 12 steps, towards 0.12 eV/Å. Atoms tagged 0 stayed where the potentials put them, and those tagged 2 moved as one body. The undoped stacks' and crystalline oxides' values were calculated beforehand in our DFT code, with the same PAW files. A threshold shift is the vacuum step of a blank, which is the same stack with a layer of HfO₂, less this stack's. The learned potential is poor for open 4f shells, so it melted Y in place of Sm, and only the DFT relaxation tells the two apart. There Sm is trivalent, with its 4f electrons held in the core, so their levels are left out of the gap.", "check_against_measurements": "This method missed its check: for six elements, differences between mean shifts were 0.32 V off, where 0.25 was allowed and predicting no change gives 0.44. That supports a large change's direction, and not its size. The other quantities are unchecked. No measured shift was compared for Sm. Measured with Sr alone, in other stacks: the most negative of five caps of unknown dose (Kirsch et al., Applied Physics Letters, 2008), whose shifts were 0.25 to 0.6 V in size (Sivasubramani et al., VLSI Symposium 2007).", "limits": "There is no silicon channel, gate metal or fixed charge, and the layer was put at the interface by hand. The potentials have no explicit long-range electrostatics. PET-MAD's energies favour large dipoles more than r²SCAN's do, so it probably exaggerates differences between layers. The slab's free faces can set its gap. The melt's height is fixed by an assumed volume for each oxide, which the added thickness mostly repeats.", "note": "This is one small glass. Its step scatters from glass to glass by 0.6 to 1.2 V, depending on the layer, so only the mean of many is a prediction. A state's shares are as our DFT code divides it among the atoms, and another division would give other shares.", "caution": "Some of these results are doubtful; see the notes after them.", "zero_of_the_shifts": "The blank only adds HfO₂ to HfO₂, which should shift nothing, yet its vacuum step lies 0.26 ± 0.05 V from that of the stack with no layer, for an unknown cause. So the zero of these shifts is unsure by about that much, and those from the blank were mostly more negative than the measured ones.", "threshold_shift_of_all_cells_V": {"mean": -0.923, "standard_error": 0.067, "cells": 128, "mean_from_the_stack_with_no_layer": -0.659}, "r2SCAN": {"vacuum_step_hafnia_less_silica_eV": -1.902, "slab_gap_eV": 3.514, "highest_filled_state_shares": {"Si": 0.04, "O": 0.94, "Hf": 0.0, "Sm": 0.0, "Sr": 0.02}, "lowest_empty_state_shares": {"Si": 0.0, "O": 0.4, "Hf": 0.6, "Sm": 0.0, "Sr": 0.0}, "threshold_shift_V": 0.422, "largest_force_left_eV_per_angstrom": 0.284, "dopants": {"Sm": {"effective_coordination_number": 5.36, "oxygen_bond_angstrom": 2.319, "share_of_its_oxygens_on_Si": 0.47, "share_of_its_oxygens_on_Hf": 0.53}, "Sr": {"effective_coordination_number": 5.43, "oxygen_bond_angstrom": 2.535, "share_of_its_oxygens_on_Si": 0.65, "share_of_its_oxygens_on_Hf": 0.35}}, "Si_O_Si_bridges": 42, "oxygens_on_one_Si": 12, "O_O_bonds": 0}, "structure_from_the_learned_potentials": {"cell_angstrom": [10.5, 10.5, 29.0], "elements": "Si O Si O O O O O O Si O O Si O O O Si O O O Si O O O Si O O O O O Si O Si Si Si Si Si Si O O O O O Si Si O O O Si O O Si O Si Si O O Si O Si O O O O Si O O O O O Si O O Hf O O O O O O O O Hf Hf O Hf O O Hf O O O O O O O O O Hf Hf Hf Hf Hf Hf Hf O Hf O O O O O Hf Hf Hf Hf O O O Hf O O O Hf O O O Hf O O O O O Hf Hf O O O O Hf O Hf O O Sm Sm O O O O O Sr Sr O O O Sm Sr O Sr Sm O", "tags": "001010011000010001111111000001010000111000110110110101100110010001101110211221221112112121212112221212111221111211212211222211222212122112121221111111111111111111", "positions_angstrom": [[4.132, 8.754, 5.914], [2.688, 8.373, 5.212], [8.611, 10.44, 13.197], [7.721, 10.191, 6.275], [8.999, 8.906, 12.703], [3.812, 10.216, 6.522], [1.936, 1.716, 6.032], [4.614, 10.314, 9.938], [3.769, 9.379, 12.263], [5.612, 3.394, 6.626], [0.353, 2.418, 8.122], [10.269, 0.332, 6.628], [8.254, 7.881, 8.449], [9.416, 2.89, 10.308], [8.756, 3.938, 7.884], [3.432, 5.638, 8.332], [9.342, 2.672, 8.716], [0.724, 2.605, 14.087], [3.465, 4.369, 13.832], [6.951, 2.87, 10.77], [4.272, 8.93, 10.764], [5.948, 5.21, 10.35], [8.631, 3.515, 12.89], [1.385, 6.23, 9.894], [0.407, 1.832, 6.584], [3.043, 1.366, 8.302], [9.001, 9.326, 8.432], [4.945, 4.82, 6.202], [0.233, 7.231, 5.534], [10.274, 6.717, 11.977], [9.237, 6.753, 5.972], [3.274, 8.004, 9.858], [8.638, 3.799, 6.258], [2.546, 6.866, 8.957], [3.883, 5.871, 6.777], [1.753, 7.31, 6.059], [1.186, 6.01, 11.471], [2.945, 5.88, 13.772], [4.442, 2.648, 10.272], [9.83, 2.774, 5.757], [2.514, 5.866, 5.882], [5.71, 3.415, 8.23], [1.138, 1.085, 16.12], [0.74, 1.056, 14.548], [7.04, 8.724, 6.056], [1.576, 6.153, 14.689], [9.731, 0.45, 14.316], [8.46, 1.379, 8.238], [5.776, 3.563, 9.881], [8.576, 1.021, 11.972], [4.424, 7.41, 6.802], [8.956, 7.293, 12.736], [5.634, 8.903, 5.252], [6.615, 6.676, 10.784], [8.382, 2.602, 11.559], [9.16, 6.843, 7.595], [8.917, 5.226, 5.544], [3.628, 1.171, 9.82], [7.827, 7.179, 9.818], [3.354, 1.25, 6.733], [6.888, 8.104, 7.578], [0.977, 4.49, 11.94], [7.098, 3.296, 5.961], [4.581, 2.198, 6.222], [8.854, 0.055, 7.388], [1.774, 0.204, 13.611], [2.452, 1.008, 10.831], [1.863, 7.658, 7.679], [7.485, 6.658, 12.218], [5.547, 7.886, 10.956], [3.38, 10.338, 13.55], [8.114, 7.74, 5.309], [8.906, 1.421, 23.734], [6.498, 1.374, 18.312], [7.735, 4.942, 20.012], [6.097, 1.418, 23.784], [8.907, 4.923, 23.731], [7.753, 8.34, 20.064], [1.167, 3.17, 21.972], [3.662, 8.419, 23.735], [4.076, 6.789, 14.479], [2.476, 4.9, 19.93], [1.245, 8.508, 18.585], [10.201, 10.168, 23.36], [5.1, 1.395, 19.835], [3.868, 3.201, 19.599], [3.657, 1.426, 23.73], [5.239, 3.157, 18.06], [7.534, 1.42, 22.261], [7.827, 3.104, 18.095], [3.698, 6.669, 21.775], [4.235, 1.188, 13.834], [8.913, 8.422, 23.734], [5.084, 8.426, 19.751], [2.569, 8.442, 20.172], [3.654, 4.923, 23.735], [6.096, 4.919, 23.785], [3.692, 3.177, 21.775], [6.457, 4.838, 18.175], [4.951, 6.67, 23.36], [6.543, 8.39, 18.177], [2.286, 4.921, 22.259], [8.982, 3.243, 19.708], [9.203, 6.623, 19.683], [3.983, 6.684, 19.572], [6.417, 3.17, 21.971], [10.204, 6.67, 23.356], [10.244, 4.825, 19.902], [2.658, 10.058, 18.075], [7.82, 10.164, 18.129], [8.013, 1.393, 20.095], [8.943, 3.169, 21.777], [1.017, 4.588, 18.317], [1.516, 1.296, 18.061], [7.534, 4.92, 22.26], [3.989, 10.147, 19.619], [8.946, 10.168, 21.776], [0.848, 4.921, 23.782], [5.018, 4.903, 19.802], [9.009, 10.004, 19.707], [0.847, 1.419, 23.788], [6.103, 8.422, 23.786], [6.42, 10.169, 21.968], [4.946, 3.17, 23.358], [6.566, 4.635, 16.154], [6.407, 1.586, 16.297], [6.422, 6.671, 21.974], [4.954, 10.168, 23.359], [1.17, 10.17, 21.972], [3.697, 10.167, 21.778], [0.746, 8.42, 16.575], [8.947, 6.672, 21.774], [5.312, 10.167, 17.911], [2.289, 8.421, 22.261], [2.283, 1.421, 22.261], [2.572, 3.176, 17.878], [6.541, 8.374, 16.18], [1.173, 6.672, 21.966], [0.094, 2.718, 18.606], [10.197, 3.169, 23.361], [5.468, 6.612, 18.044], [7.539, 8.42, 22.262], [0.854, 8.419, 23.784], [2.526, 1.445, 20.007], [10.435, 4.56, 13.801], [9.825, 6.81, 16.343], [0.174, 10.449, 18.718], [0.326, 6.582, 18.356], [7.206, 10.383, 13.913], [2.53, 6.484, 12.279], [8.153, 6.764, 17.926], [4.45, 3.104, 15.663], [8.325, 2.831, 15.692], [10.252, 8.358, 19.978], [2.82, 7.096, 17.958], [10.402, 4.692, 16.495], [5.758, 10.24, 15.406], [6.404, 6.512, 14.686], [3.707, 9.476, 14.904], [2.626, 2.722, 12.3], [2.744, 7.83, 15.884], [9.022, 6.614, 14.238]]}, "structure_after_r2SCAN": {"cell_angstrom": [10.5, 10.5, 29.0], "elements": "Si O Si O O O O O O Si O O Si O O O Si O O O Si O O O Si O O O O O Si O Si Si Si Si Si Si O O O O O Si Si O O O Si O O Si O Si Si O O Si O Si O O O O Si O O O O O Si O O Hf O O O O O O O O Hf Hf O Hf O O Hf O O O O O O O O O Hf Hf Hf Hf Hf Hf Hf O Hf O O O O O Hf Hf Hf Hf O O O Hf O O O Hf O O O Hf O O O O O Hf Hf O O O O Hf O Hf O O Sm Sm O O O O O Sr Sr O O O Sm Sr O Sr Sm O", "tags": "001010011000010001111111000001010000111000110110110101100110010001101110211221221112112121212112221212111221111211212211222211222212122112121221111111111111111111", "positions_angstrom": [[4.132, 8.754, 5.914], [2.688, 8.373, 5.212], [8.282, 10.315, 12.962], [7.721, 10.191, 6.275], [8.557, 8.728, 12.671], [3.812, 10.216, 6.522], [1.936, 1.716, 6.032], [4.64, 10.314, 9.889], [3.762, 9.272, 12.188], [5.612, 3.394, 6.626], [0.353, 2.418, 8.122], [10.269, 0.332, 6.628], [8.254, 7.881, 8.449], [9.332, 2.811, 10.32], [8.756, 3.938, 7.884], [3.432, 5.638, 8.332], [9.342, 2.672, 8.716], [0.9, 2.319, 13.998], [3.556, 4.487, 13.553], [6.824, 2.845, 10.697], [4.257, 8.927, 10.68], [5.771, 5.186, 10.255], [8.368, 3.104, 12.898], [1.374, 6.183, 9.843], [0.407, 1.832, 6.584], [3.043, 1.366, 8.302], [9.001, 9.326, 8.432], [4.945, 4.82, 6.202], [0.233, 7.231, 5.534], [10.039, 6.884, 11.638], [9.237, 6.753, 5.972], [3.232, 8.032, 9.813], [8.638, 3.799, 6.258], [2.546, 6.866, 8.957], [3.883, 5.871, 6.777], [1.753, 7.31, 6.059], [0.933, 6.042, 11.395], [2.73, 5.881, 13.687], [4.336, 2.639, 10.226], [9.83, 2.774, 5.757], [2.514, 5.866, 5.882], [5.71, 3.415, 8.23], [0.756, 0.428, 15.818], [0.504, 0.76, 14.244], [7.04, 8.724, 6.056], [1.38, 5.812, 14.606], [9.418, 0.459, 13.972], [8.46, 1.379, 8.238], [5.66, 3.547, 9.838], [8.263, 0.756, 11.627], [4.424, 7.41, 6.802], [8.723, 7.118, 12.554], [5.634, 8.903, 5.252], [6.501, 6.618, 10.641], [8.202, 2.394, 11.446], [9.16, 6.843, 7.595], [8.917, 5.226, 5.544], [3.604, 1.121, 9.805], [7.776, 7.12, 9.772], [3.354, 1.25, 6.733], [6.888, 8.104, 7.578], [0.66, 4.544, 11.883], [7.098, 3.296, 5.961], [4.581, 2.198, 6.222], [8.854, 0.055, 7.388], [1.343, -0.216, 13.24], [2.432, 0.889, 10.81], [1.863, 7.658, 7.679], [7.258, 6.443, 12.09], [5.517, 7.881, 10.828], [3.001, 10.295, 13.246], [8.114, 7.74, 5.309], [8.024, 0.669, 23.421], [5.656, 0.641, 17.974], [6.892, 4.119, 19.766], [5.215, 0.667, 23.471], [8.025, 4.172, 23.419], [6.871, 7.622, 19.741], [0.285, 2.418, 21.66], [2.78, 7.668, 23.422], [3.735, 6.943, 14.42], [1.632, 4.228, 19.623], [0.361, 7.801, 18.346], [9.319, 9.416, 23.048], [4.228, 0.602, 19.46], [3.039, 2.501, 19.279], [2.775, 0.674, 23.417], [4.427, 2.43, 17.772], [6.652, 0.669, 21.948], [6.996, 2.348, 17.777], [2.816, 5.917, 21.462], [3.648, 1.25, 13.374], [8.031, 7.67, 23.422], [4.243, 7.648, 19.508], [1.712, 7.722, 19.89], [2.772, 4.172, 23.423], [5.214, 4.167, 23.472], [2.81, 2.425, 21.462], [5.661, 4.144, 17.886], [4.069, 5.918, 23.048], [5.732, 7.571, 17.941], [1.404, 4.17, 21.946], [8.149, 2.482, 19.376], [8.379, 5.849, 19.438], [3.084, 5.954, 19.231], [5.535, 2.419, 21.658], [9.322, 5.918, 23.044], [9.411, 4.072, 19.562], [1.838, 9.322, 17.771], [7.014, 9.43, 17.779], [7.141, 0.653, 19.784], [8.061, 2.417, 21.464], [0.176, 3.94, 17.961], [0.706, 0.633, 17.803], [6.652, 4.169, 21.948], [3.173, 9.353, 19.309], [8.064, 9.417, 21.464], [-0.034, 4.169, 23.469], [4.178, 4.202, 19.474], [8.148, 9.304, 19.393], [-0.035, 0.667, 23.475], [5.221, 7.67, 23.474], [5.538, 9.418, 21.656], [4.065, 2.419, 23.046], [5.835, 3.943, 15.871], [5.544, 0.828, 16.011], [5.54, 5.92, 21.661], [4.072, 9.417, 23.046], [0.288, 9.419, 21.66], [2.815, 9.415, 21.465], [-0.189, 7.949, 16.378], [8.065, 5.92, 21.462], [4.526, 9.251, 17.544], [1.408, 7.67, 21.948], [1.401, 0.669, 21.949], [1.751, 2.533, 17.604], [6.393, 7.458, 15.917], [0.291, 5.92, 21.654], [-0.754, 2.045, 18.169], [9.315, 2.417, 23.048], [4.581, 5.903, 17.685], [6.657, 7.669, 21.949], [-0.028, 7.667, 23.471], [1.67, 0.738, 19.686], [10.191, 4.223, 13.901], [8.702, 6.473, 16.139], [-0.644, 9.814, 18.522], [-0.558, 5.932, 18.083], [6.933, 10.47, 13.802], [2.233, 6.553, 12.258], [7.199, 5.84, 17.823], [3.611, 2.542, 15.388], [7.464, 2.079, 15.257], [9.348, 7.653, 19.706], [1.952, 6.514, 17.641], [9.675, 4.181, 16.167], [5.451, 9.352, 15.041], [5.742, 5.604, 14.206], [3.247, 9.59, 14.729], [2.436, 2.886, 11.957], [2.022, 7.904, 15.706], [8.865, 6.273, 13.933]]}, "notes_on_the_results": {"known_limit": "Where our DFT code holds a lanthanide's 4f shell in the core, it uses pslibrary's PAW files with an added f projector. That projector was set by agreement with VASP, so a repeat in VASP isn't wholly independent. "}, "run_times": ["melt and quench of 2 cells with the learned potential PET-MAD, 64 runs (162 atoms): 2,085 to 5,682 s each on 4 vCPUs (AMD EPYC, Intel Xeon).", "r²SCAN relaxation in our DFT code, 128 runs (162 atoms): 158 to 825 s each on 16 vCPUs (AMD EPYC, Intel Xeon).", "HSE06 single point in our DFT code, 4 runs (162 atoms): 717 to 1,024 s each on 16 vCPUs (Intel Xeon)."]}